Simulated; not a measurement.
{"formula": "La3Mg3Ir2Pt", "space_group": "P-62m", "property": "orbital make-up of the electronic states", "method": {"name": "r²SCAN, with Löwdin's projections of the states", "program": "our DFT code", "known_error": "In our tests on 61 crystals, our DFT code and VASP agreed within 0.05 eV on a centre and 1 point on a share nine times in ten, but another choice of orbitals often changes a share by 10 to 60% of itself, and typically moves a centre by 0.1 eV, or by 0.3 for an early metal's d and 0.7 for a metal's p."}, "notes": ["Our DFT code projects the states on free atoms' orbitals, made orthogonal by Löwdin's method, and our own script averages over energy, so counts and shares are approximate.", "A shell's centre is the mean energy of the middle 80% of its filled states, over all its element's atoms, and its marks are the means around their 10% and 90% points. Its count includes its share of the bonds, so a formally empty shell has one too.", "Energies are from the Fermi level, and states are counted down to −12 eV, or −17 for La 5d. A shell may have gaps between its marks, so its centre is a mean and needn't be a level. Weight in a distant band can pull a mark far out, and the centre too.", "Densities of states are of both spins, and are converged to about 5%, except beside narrow peaks and in dips. Those at the Fermi level are averaged over about 0.1 eV, so beside a steep edge they take in its tail.", "The rest of the states lies in shells that aren't named, such as most elements' outer s, or in no orbital, as between the atoms. Most metals' empty p shells aren't projected on, so their neighbours' counts and shares take in part of that weight.", "The d shell of La is wide enough to take in part of the neighbours' states, so its weight in the filled states and at the Fermi level can be too high.", "The f shell of La is empty in the free atom, so its count is mixed in from other states, and its weight in the filled states and at the Fermi level depends much on the projection.", "These states are calculated without spin–orbit coupling, which would split Ir 5d and Pt 5d."], "structure": {"cell": {"a": 7.559, "c": 4.133}, "sites": [["La", "3f", 0.4215, 0, 0], ["Mg", "3g", 0.7632, 0, 0.5], ["Ir", "2d", "1/3", "2/3", 0.5], ["Pt", "1a", 0, 0, 0]], "relaxed_in": "r²SCAN", "starting_structure": "a calculated one from the Open Quantum Materials Database"}, "values": {"filled_shells": {"La 5d": {"electrons_per_atom": 2.4, "centre_eV": -2.48, "lower_mark_eV": -4.2, "upper_mark_eV": -0.4}, "La 4f": {"electrons_per_atom": 0.2, "centre_eV": -1.94, "lower_mark_eV": -3.3, "upper_mark_eV": -0.3}, "Ir 5d": {"electrons_per_atom": 8.2, "centre_eV": -2.37, "lower_mark_eV": -3.2, "upper_mark_eV": -1.6}, "Pt 5d": {"electrons_per_atom": 9.3, "centre_eV": -3.42, "lower_mark_eV": -4.2, "upper_mark_eV": -2.6}}, "states_at_the_fermi_level_per_eV_per_atom": 0.48, "mean_states_per_eV_per_atom_in_ranges_from_the_fermi_level": {"−1.5 to 0 eV": 0.44, "−0.3 to 0 eV": 0.49, "0 to 0.3 eV": 0.65, "0 to 1.5 eV": 0.66}, "shares_at_the_fermi_level_percent": {"La 5d": 52, "Ir 5d": 11, "La 4f": 5, "Pt 5d": 2, "the rest": 30}, "states_at_the_fermi_level_per_eV_per_atom_of_its_element": {"La 5d": 0.75, "La 4f": 0.072, "Ir 5d": 0.23, "Pt 5d": 0.1}}, "ground_state": {"method": "r²SCAN", "program": "our DFT code", "energy_above_hull_meV_per_atom": 0, "magnetic_order": "none"}, "notes_on_the_results": {"notes": ["Within 1.5 eV of the Fermi level the density of states, per eV and atom and averaged over about 0.1 eV, is highest (0.87) at +0.45 eV. Within 1.5 eV of the Fermi level it is lowest (0.32) at −1.45 eV."]}, "run_times": {"this_property": ["Our DFT code, r²SCAN single point with density of states (9 atoms, 324 k-points, 1,600-point k-mesh for the density of states): 24 s on 16 vCPUs (AMD EPYC)."]}}